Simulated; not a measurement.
{"formula": "AcIr3Ge2", "space_group": "P6/mmm", "property": "Mössbauer parameters", "of": {"nucleus": "193Ir"}, "method": {"name": "r²SCAN", "program": "dft", "known_error": "These runs use's own PAW data, which differ from the ground state's."}, "notes": ["Spin–orbit coupling is left out, which can move the gradients at and beside Ir. In our tests it moved some heavy elements' by next to nothing, and Bi's in Bi₂Se₃ by over half."], "values": {"sites": {"Ir": {"isomer_shift_mm_per_s": -0.65, "quadrupole_splitting_mm_per_s": -1.36, "Vzz_1e21_V_per_m2": -8.28, "asymmetry": 0.65, "Vzz_axis": "at right angles to c"}}}, "structure": {"cell": {"a": 5.763, "c": 3.797}, "sites": [["Ac", "1a", 0, 0, 0], ["Ir", "3g", 0.5, 0, 0.5], ["Ge", "2c", "1/3", "2/3", 0]], "relaxed_in": "r²SCAN", "starting_structure": "a calculated one from the Alexandria database"}, "ground_state": {"method": "r²SCAN", "program": "dft", "energy_above_hull_meV_per_atom": 0, "magnetic_order": "none"}, "notes_on_the_results": {"notes": ["The parameters are for atoms at rest. Velocities are for the γ ray of 73 keV. The splitting has the sign of eQVzz, for the ground level's tabulated quadrupole moment Q of +751 mb (Stone, IAEA, INDC(NDS)-0833, 2021).", "By Löwdin's projections in the DFT code, Ir's d orbitals hold 8.06 electrons, and dxy + dx²−y² − (dxz + dyz)/2 − dz² is −0.18, with z along the axis of Vzz. These counts move charge from anions to cations, so they compare only between sites with like neighbours, and to about 0.03 electron. A positive imbalance makes Vzz more positive, but uneven p orbitals, which aren't counted, often outweigh it.", "The isomer shift is against Ir metal, from the density at the nucleus by a straight line that is fitted to the measured shifts of 7 sites. So few sites make the known error itself unsure, and five of them are complex ions, which we calculated in salts of our own choice."]}, "run_times": {"this_property": ["r²SCAN single point with electric field gradients (6 atoms, 4,312 k-points): 2.0 min on 4 vCPUs (Intel Xeon).", "r²SCAN single point with electric field gradients on a coarser k-mesh as a check (6 atoms, 2,057 k-points): 16 s on 4 vCPUs (Intel Xeon).", "r²SCAN single point (6 atoms, 1,053 k-points): 30 s on 4 vCPUs (Intel Xeon).", "Together these used 11 vCPU-minutes."]}}